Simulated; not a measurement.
{"material": "bilayer FeOCl", "family": "bilayers of layered halides, oxides and other crystals", "design": {"layer": "FeOCl"}, "joint": "bilayer FeOCl", "method": "Two layers in vacuum, at 0 K, with their atoms and lattice relaxed in r²SCAN+rVV10 (PAW, 500 eV, and 700 eV for the lattice). They are also pressed up to 1.2 Å closer and relaxed again, and the lower minimum is kept. Stiffnesses are those between the layers' centres of mass, with each plane of atoms free to move as a whole, and that for shear is the mean of two directions. The parted layers keep the joint's lattice. Where a crystal has two unlike gaps that alternate, only one is calculated. What is given for one layer is the bottom one's, and the top one may differ. A gap under 0.05 eV is given as 0. None is given unless r²SCAN+rVV10's runs agree in each atom's moment and in the direct gap at the zone's centre, and HSE06 keeps the atoms' spins. The starting order of the spins was picked from collinear starts in one layer, in its own cell and three cells of twice the area, by single points in r²SCAN+rVV10. It needn't be the lowest, or the real crystal's. Another order replaces parallel spins, and a larger cell the layer's own, only if it is over 10 meV lower for each magnetic atom. No other spin state of the atoms, noncollinear order, order between the layers, stacking or charge-density wave is sought. The band gaps weren't checked against measurements.", "check_against_measurements": {"summary": "The gap was compared with those of 43 bulk crystals (Crystallography Open Database), 36 of them with halogens outermost. On the 40 that gave a value it was 0.02 Å too wide on average, and 0.11 Å off in a change between two of them, against 1.0 Å for predicting none. Only three had gaps under 2 Å, which came out about 0.16 Å too narrow, and without them the error is 0.09 Å against 0.46. All but one had at most 8 atoms in a layer's cell, as only half of the list does. The comparison leaves out hydroxides, which are unchecked, and five layers with pnictogens outermost that had been compared earlier, one of which was 1.1 Å wider than its bulk crystal. The stiffnesses were compared with 13 crystals' each, nearly all from a bulk crystal's elastic constants or vibrations, which needn't be a bilayer's. A change in the shear stiffness was off by a factor of 2.3, against 2.7 for predicting none, and one in the normal stiffness by a factor of 2.6, which is no better than predicting none. Without that same pnictogen the factors are 1.5 and 1.9. The work of separation is unchecked.", "properties": {"gap between the layers": {"bar": "met", "least_change_taken_as_resolved": "0.35 Å"}}, "failed": {"normal stiffness": "an error in a change of 0.96 in the logarithm, against a bar of 0.25 and 0.88 for predicting no change"}}, "caution": "Some of these results are doubtful; see the notes after them.", "start": "The layers began as they lie in a measured crystal, of space group 59 (the Crystallography Open Database's entry 2106381; Lind, Acta Crystallographica B 26, 1058, 1970). Their gap began at 2.69 Å. Once relaxed, they were pressed 1.2 Å closer and relaxed again, which led to the same energy, within 0.002 J/m².", "spins": "In one layer as it began, parallel spins gave a lower energy than none, in r²SCAN+rVV10. Each layer of the joint began with 2 of its 4 magnetic atoms reversed, in a cell of twice the area. In the relaxed bilayer the magnetic atoms' moments, by Hirshfeld's division, have sizes of 3.98 to 3.99 μB on Fe. The cell's net moment is 0.00 μB.", "k_mesh": [16, 8], "values": {"normal_stiffness_GPa_per_nm": 44.5, "breathing_mode_per_cm": 29.4, "breathing_mode_share_of_rigid_motion": 1.0, "shear_stiffness_GPa_per_nm": 19.0, "shear_modes_per_cm": [18.5, 19.8], "gap_between_outermost_nuclei_angstrom": 2.67, "nearest_atoms": "Cl–Cl", "nearest_distance_angstrom": 3.64, "work_of_separation_J_per_m2": 0.234, "rigid_pull_angstrom_and_J_per_m2": [[-0.361, 0.0439], [-0.181, 0.0093], [-0.001, 0.0], [0.179, 0.0064], [0.359, 0.0217], [0.539, 0.0413], [0.719, 0.062], [0.899, 0.0821], [1.079, 0.1007]], "one_layer_as_it_lies_in_the_joint": {"method": "HSE06 without spin–orbit coupling", "band_gap_eV": 3.01}, "bilayer": {"method": "HSE06 without spin–orbit coupling", "band_gap_eV": 2.98}}, "structure_before_relaxing": {"lattice_angstrom": [[3.302, 0.0, 0.0], [0.0, 7.56, 0.0], [0.0, 0.0, 29.16]], "symbols": ["Fe", "Fe", "O", "Cl", "O", "Cl", "Fe", "Fe", "O", "Cl", "O", "Cl", "Fe", "Fe", "O", "Cl", "O", "Cl", "Fe", "Fe", "O", "Cl", "O", "Cl"], "positions_angstrom": [[0.0, 0.0, 11.538], [1.651, 1.89, 9.706], [1.651, 0.0, 10.239], [1.651, 0.0, 13.234], [0.0, 1.89, 11.004], [0.0, 1.89, 8.009], [0.0, 3.78, 11.538], [1.651, 5.67, 9.706], [1.651, 3.78, 10.239], [1.651, 3.78, 13.234], [0.0, 5.67, 11.004], [0.0, 5.67, 8.009], [0.0, 0.0, 19.455], [1.651, 1.89, 17.623], [1.651, 0.0, 18.156], [1.651, 0.0, 21.151], [0.0, 1.89, 18.921], [0.0, 1.89, 15.926], [0.0, 3.78, 19.455], [1.651, 5.67, 17.623], [1.651, 3.78, 18.156], [1.651, 3.78, 21.151], [0.0, 5.67, 18.921], [0.0, 5.67, 15.926]], "layer": [0, 0, 0, 0, 0, 0, 0, 0, 0, 0, 0, 0, 1, 1, 1, 1, 1, 1, 1, 1, 1, 1, 1, 1], "starting_moments_muB": [4.0, 4.0, 0.0, 0.0, 0.0, 0.0, -4.0, -4.0, 0.0, 0.0, 0.0, 0.0, 4.0, 4.0, 0.0, 0.0, 0.0, 0.0, -4.0, -4.0, 0.0, 0.0, 0.0, 0.0]}, "structure": {"lattice_angstrom": [[3.2933, 0.0, 0.0], [0.0, 7.4591, 0.0], [0.0, 0.0, 29.16]], "symbols": ["Fe", "Fe", "O", "Cl", "O", "Cl", "Fe", "Fe", "O", "Cl", "O", "Cl", "Fe", "Fe", "O", "Cl", "O", "Cl", "Fe", "Fe", "O", "Cl", "O", "Cl"], "positions_angstrom": [[0.0, -0.027, 11.546], [1.647, 1.82, 9.703], [1.647, -0.05, 10.24], [1.647, -0.014, 13.245], [0.0, 1.843, 11.01], [0.0, 1.806, 8.002], [0.0, 3.703, 11.546], [1.647, 5.549, 9.703], [1.647, 3.679, 10.24], [1.647, 3.716, 13.245], [0.0, 5.573, 11.01], [0.0, 5.535, 8.002], [0.0, 0.045, 19.458], [1.647, 1.892, 17.615], [1.647, 0.022, 18.151], [1.647, 0.059, 21.159], [0.0, 1.915, 18.921], [0.0, 1.878, 15.916], [0.0, 3.775, 19.458], [1.647, 5.621, 17.615], [1.647, 3.751, 18.151], [1.647, 3.788, 21.159], [0.0, 5.644, 18.921], [0.0, 5.608, 15.916]], "layer": [0, 0, 0, 0, 0, 0, 0, 0, 0, 0, 0, 0, 1, 1, 1, 1, 1, 1, 1, 1, 1, 1, 1, 1], "moments_muB": [3.98, 3.99, 0.2, 0.28, 0.2, 0.28, -3.98, -3.99, -0.2, -0.28, -0.2, -0.28, 3.99, 3.98, 0.2, 0.28, 0.2, 0.28, -3.99, -3.98, -0.2, -0.28, -0.2, -0.28]}, "notes_on_the_results": {"warnings": ["The band gaps are those of this static order of the spins, and the bilayer's can depend strongly on the order between its layers. r²SCAN and HSE06 can give ordered moments, and with them a gap, to a crystal that is really a metal."]}, "run_times": ["r²SCAN+rVV10 single points (6 atoms): 16 s on 4 vCPUs (AMD EPYC).", "r²SCAN+rVV10 single points (6 atoms): 8 s on 16 vCPUs (AMD EPYC).", "r²SCAN+rVV10 relaxation of the lattice in the DFT code, 2 runs (24 atoms): 108 to 172 s each on 32 vCPUs (AMD EPYC).", "r²SCAN+rVV10 relaxation, 3 runs (12 to 24 atoms): 13 to 70 s each on 32 vCPUs (AMD EPYC, Intel Xeon).", "r²SCAN+rVV10 single points, 78 runs (24 atoms): 12 to 85 s each on 32 vCPUs (AMD EPYC, Intel Xeon).", "r²SCAN+rVV10 and HSE06 band edges (12 atoms): 447 s on 16 vCPUs (Intel Xeon).", "r²SCAN+rVV10 and HSE06 band edges (24 atoms): 395 s on 32 vCPUs (Intel Xeon)."]}